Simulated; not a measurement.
{"formula": "Mg3RhIr2Sn3", "space_group": "P-62m", "property": "relaxed structure and formation energy", "method": {"name": "r²SCAN", "program": "our DFT code", "known_error": "On alloys and other crystals with few anions or none in our tests, it missed measured formation enthalpies by 0.05 eV per atom and volumes by 1.5% on average. Its competing phases and elements may have used any of our builds. Put on one zero, their energies agreed within 0.13 meV per atom in nine of ten, but about one magnetic run in fifty ended in another state."}, "notes": ["A learned potential took the relaxation's first steps, and DFT finished it. No distortion of lower symmetry was looked for, except any that an order of spins or orbitals brings, so the crystal may be unstable against one.", "The values with spin–orbit coupling rest on a further run, with no atom moved. All the others leave it out. In our tests on six compounds, our DFT code and VASP differed by 0.01 eV per atom on average in the coupling's effect on the formation energy.", "The hull is built from a list of measured and predicted phases of these elements, in the same method. Most of those were relaxed by a learned potential and then loosely by DFT, which in a few left the potential's cell as it was.", "In our tests the cohesive energies of 22 transition metals missed by 0.4 eV per atom on average, and a compound carries its elements' errors in proportion.", "The states at the Fermi level are averaged over about 0.1 eV.", "The formation energy is relative to hcp Mg, fcc Rh, fcc Ir and grey Sn.", "Our list of phases has no other structure of this formula, so none was compared.", "r²SCAN puts grey tin, the reference for Sn, about 0.1 eV per atom too far below white tin, the metal (against the real difference in Mehl et al., arXiv:2010.07168). So a metal's formation energy can be about 0.1 eV too high for each Sn atom, as our fit to measured intermetallics also finds, with a wide scatter. That changes its energy above the hull only where elemental Sn is a competing phase."], "values": {"formation_energy_eV_per_atom": -0.412, "energy_above_hull_meV_per_atom": 55, "cohesive_energy_eV_per_atom": 4.26, "band_gap_eV": 0.0, "states_at_fermi_level_per_eV_per_atom": 0.44, "unenhanced_sommerfeld_coefficient_mJ_per_K2_per_mol_of_atoms": 1.03, "density_g_per_cm3": 9.44, "volume_Å3_per_atom": 17.9, "magnetic_order": "none", "formation_energy_with_spin_orbit_eV_per_atom": -0.4, "band_gap_with_spin_orbit_eV": 0.0, "states_at_fermi_level_with_spin_orbit_per_eV_per_atom": 0.41, "dimensions_of_bonding": 3, "is_polar": false, "nearest_neighbours_Å": {"Rh–Sn": 2.7, "Ir–Sn": 2.71, "Mg–Ir": 2.86}, "neighbours": {"Mg": "4 Ir at 2.86 Å, 1 Rh at 2.90 Å, 6 Sn (2 at 2.98 and 4 at 3.08 Å) and 2 Mg at 3.29 Å", "Rh": "6 Sn at 2.70 Å and 3 Mg at 2.90 Å", "Ir": "3 Sn at 2.71 Å, 6 Mg at 2.86 Å and 2 Ir at 3.29 Å", "Sn": "2 Rh at 2.70 Å, 2 Ir at 2.71 Å, 6 Mg (2 at 2.98 and 4 at 3.08 Å) and 2 Sn at 3.29 Å"}, "shortest_distances_of_other_pairs_Å": {"Rh–Rh": 3.29}, "lowest_mixture_of_other_formulas": [{"formula": "Mg2IrSn", "space_group": "P6_3/mmc", "share_of_atoms": 0.528, "formation_energy_eV_per_atom": -0.452, "structure_is_from": "OQMD"}, {"formula": "MgRh2Sn", "space_group": "Fm-3m", "share_of_atoms": 0.222, "formation_energy_eV_per_atom": -0.668, "structure_is_from": "the Materials Project"}, {"formula": "IrSn2", "space_group": "Fm-3m", "share_of_atoms": 0.208, "formation_energy_eV_per_atom": -0.298, "structure_is_from": "the Materials Project"}, {"formula": "Mg2Ir3Sn", "space_group": "P-3m1", "share_of_atoms": 0.042, "formation_energy_eV_per_atom": -0.427, "structure_is_by_analogy": true}], "energy_above_that_mixture_meV_per_atom": 55}, "structure": {"cell": {"a": 7.52, "c": 3.291}, "sites": [["Mg", "3f", 0.3853, 0, 0], ["Rh", "1a", 0, 0, 0], ["Ir", "2d", "1/3", "2/3", 0.5], ["Sn", "3g", 0.7158, 0, 0.5]], "relaxed_in": "r²SCAN", "before_relaxation": {"source": "a calculated one from the Alexandria database", "space_group": "P-62m", "cell": {"a": 7.556, "c": 3.347}, "sites": [["Mg", "3f", 0.3864, 0, 0], ["Rh", "1a", 0, 0, 0], ["Ir", "2d", "1/3", "2/3", 0.5], ["Sn", "3g", 0.717, 0, 0.5]]}}, "notes_on_the_results": {"notes": ["No lower state came from starting with parallel or opposed spins."]}, "run_times": {"relaxation_and_ground_state": ["The learned potential PET-MAD, first guess at the structure, which DFT may not use (9 atoms): 17 s on 4 vCPUs (AMD EPYC).", "Our DFT code, r²SCAN single point, 10 runs: from 9 s (9 atoms, 300 k-points, light settings) to 43 s (18 atoms, 150 k-points, spin-polarised, light settings) on 4 vCPUs (AMD EPYC), summing to 2.8 min.", "Our DFT code, r²SCAN single point, 2 runs (18 atoms, spin-polarised, light settings): 26 s (216 k-points) and 28 s (198 k-points) on 16 vCPUs (AMD EPYC).", "Our DFT code, r²SCAN relaxation (9 atoms, 300 k-points, 5 steps): 23 s on 4 vCPUs (AMD EPYC).", "Our DFT code, r²SCAN relaxation (9 atoms, 735 k-points, 5 steps): 16 s on 16 vCPUs (AMD EPYC).", "Our DFT code, r²SCAN single point with band energies (9 atoms, 324 k-points, bands at 144 k-points): 12 s on 16 vCPUs (AMD EPYC).", "Our DFT code, r²SCAN single point with density of states (9 atoms, 144 k-points, 1,152-point k-mesh for the density of states): 18 s on 4 vCPUs (AMD EPYC).", "Our DFT code, r²SCAN+SOC single point with density of states (9 atoms, 144 k-points, 1,152-point k-mesh for the density of states): 21 s on 16 vCPUs (AMD EPYC).", "Together these used 43 vCPU-minutes."]}}